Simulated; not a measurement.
{"material": "amorphous SiO₂/largely crystalline HfO₂ with an oxide layer of 50% Mo and 50% P", "family": "dipole layers between amorphous silica and largely crystalline hafnia", "design": {"dopant": "Mo", "codopant": "P", "share": 50}, "added_cations_1e14_per_cm2": {"Mo": 3.63, "P": 3.63}, "method": "Learned potentials made this structure. NEP89 quenched the two films, and PET-MAD relaxed them, and then, with every mass set to 25 u, melted the middle of the stack at 5000 K, held it at 3200 K for 4.5 ps, cooled it to 1400 K in 9 ps and then to 100 K, and relaxed it. r²SCAN at 500 eV (PAW, Γ point, dipole correction) then relaxed it for up to 12 steps, towards 0.12 eV/Å. Atoms tagged 0 stayed where the potentials put them, and those tagged 2 moved as one body. The undoped stacks' and crystalline oxides' values were calculated beforehand in the DFT code, with the same PAW files. A threshold shift is the vacuum step of a blank, which is the same stack with a layer of HfO₂, less this stack's. In trials with P alone, no chain of bonds joined the silica to the hafnia in 3 of 16 cells. The shift of such a cell is that of two separate faces with the oxide between them, and not of a bonded gate stack.", "check_against_measurements": "This method missed its check: for six elements, differences between mean shifts were 0.32 V off, where 0.25 was allowed and predicting no change gives 0.44. That supports a large change's direction, and not its size. The other quantities are unchecked. No measured shift was compared for Mo. No measured shift was compared for P.", "limits": "There is no silicon channel, gate metal or fixed charge, and the layer was put at the interface by hand. The potentials have no explicit long-range electrostatics. PET-MAD's energies favour large dipoles more than r²SCAN's do, so it probably exaggerates differences between layers. The slab's free faces can set its gap. The melt's height is fixed by an assumed volume for each oxide, which the added thickness mostly repeats.", "note": "This is one small glass. Its step scatters from glass to glass by 0.6 to 1.2 V, depending on the layer, so only the mean of many is a prediction. A state's shares are as the DFT code divides it among the atoms, and another division would give other shares.", "zero_of_the_shifts": "The blank only adds HfO₂ to HfO₂, which should shift nothing, yet its vacuum step lies 0.26 ± 0.05 V from that of the stack with no layer, for an unknown cause. So the zero of these shifts is unsure by about that much, and those from the blank were mostly more negative than the measured ones.", "threshold_shift_of_all_cells_V": {"mean": -0.335, "standard_error": 0.084, "cells": 124, "mean_from_the_stack_with_no_layer": -0.061}, "r2SCAN": {"vacuum_step_hafnia_less_silica_eV": -1.957, "slab_gap_eV": 2.431, "highest_filled_state_shares": {"O": 0.95, "Si": 0.0, "Hf": 0.0, "P": 0.04, "Mo": 0.01}, "lowest_empty_state_shares": {"O": 0.41, "Si": 0.01, "Hf": 0.01, "P": 0.01, "Mo": 0.56}, "threshold_shift_V": 0.103, "largest_force_left_eV_per_angstrom": 0.526, "dopants": {"Mo": {"effective_coordination_number": 3.55, "oxygen_bond_angstrom": 1.759, "share_of_its_oxygens_on_Si": 0.14, "share_of_its_oxygens_on_Hf": 0.21}, "P": {"effective_coordination_number": 3.79, "oxygen_bond_angstrom": 1.536, "share_of_its_oxygens_on_Si": 0.0, "share_of_its_oxygens_on_Hf": 0.43}}, "Si_O_Si_bridges": 47, "oxygens_on_one_Si": 2, "O_O_bonds": 0}, "structure_from_the_learned_potentials": {"cell_angstrom": [10.5, 10.5, 31.0], "elements": "O O O O O O O O O O Si O O Si O Si O Si Si Si O O Si O Si Si O O O O O O O O O Si Si Si Si O O O O Si Si Si Si O O O O O O Si O Si Si Si O Si Si O O O Si O O O O O O O Hf O O Hf O O O Hf Hf O Hf O Hf Hf Hf Hf O Hf O O Hf O O O Hf Hf Hf O O O O O O O O O O O O Hf Hf O Hf Hf O O O Hf O O Hf O O O O O Hf O O O O O O Hf O O Hf O O O O Hf O P O O O P O O O O O Mo O O Mo O P O O Mo O O O O O O O P O Mo", "tags": "000000101001100110010111001110000001011111110011010100101011101010111111111211222211112211212122112222211112221211221211111121212122122122112222111111111111111111111111111111", "positions_angstrom": [[5.554, 1.892, 6.41], [6.562, 4.452, 5.902], [10.26, 9.547, 7.848], [0.335, 1.472, 8.966], [4.855, 10.169, 7.775], [3.696, 0.195, 5.434], [10.113, 2.8, 11.128], [0.95, 10.071, 5.521], [1.226, 9.281, 13.19], [6.982, 8.707, 7.876], [5.445, 3.518, 6.705], [2.741, 7.189, 13.144], [4.44, 0.916, 11.785], [2.313, 3.588, 6.338], [0.058, 5.784, 8.113], [3.523, 7.242, 9.742], [4.154, 6.495, 11.078], [0.138, 5.9, 6.499], [1.889, 1.726, 8.57], [3.7, 7.782, 12.002], [4.656, 7.613, 8.68], [2.357, 6.521, 8.933], [1.376, 7.812, 13.74], [8.092, 3.704, 9.612], [2.177, 0.62, 5.894], [10.296, 10.442, 9.176], [4.173, 3.859, 13.532], [1.773, 0.775, 12.062], [7.75, 1.733, 11.327], [8.821, 9.131, 5.817], [3.919, 3.954, 6.247], [5.776, 3.847, 8.294], [0.394, 7.495, 6.149], [2.238, 0.575, 7.503], [6.264, 9.827, 5.634], [5.408, 10.072, 11.651], [7.304, 8.705, 6.262], [2.97, 1.592, 11.407], [0.957, 5.878, 9.428], [7.885, 4.093, 12.172], [8.768, 10.434, 9.818], [6.51, 5.568, 10.413], [2.976, 8.489, 10.686], [0.928, 3.707, 11.438], [7.601, 5.665, 6.345], [6.919, 4.729, 9.098], [8.287, 0.226, 11.369], [4.747, 8.872, 12.557], [7.612, 5.646, 7.967], [1.252, 4.431, 10.028], [9.173, 5.46, 5.898], [9.585, 10.418, 12.295], [2.057, 3.175, 7.886], [10.387, 9.056, 6.305], [0.66, 9.733, 10.368], [5.102, 0.3, 6.291], [7.244, 5.545, 11.874], [5.566, 8.991, 8.64], [0.33, 4.849, 12.424], [0.649, 10.159, 11.95], [8.521, 3.092, 11.06], [7.103, 7.134, 5.808], [6.216, 5.918, 13.063], [1.957, 2.213, 5.472], [10.13, 6.265, 12.04], [1.336, 4.87, 5.988], [5.586, 9.579, 10.119], [8.543, 6.506, 11.859], [2.37, 3.072, 11.84], [0.284, 6.757, 10.626], [2.92, 1.571, 9.789], [6.977, 10.064, 12.087], [5.067, 3.199, 19.821], [9.895, 1.745, 20.017], [8.398, 7.027, 21.908], [1.316, 7.254, 24.033], [5.499, 3.496, 17.811], [9.99, 4.272, 19.951], [8.316, 5.888, 25.509], [10.066, 4.589, 25.138], [4.818, 2.005, 24.036], [4.818, 5.886, 25.506], [10.02, 5.598, 21.463], [8.299, 1.774, 21.948], [1.078, 3.017, 20.155], [8.456, 8.267, 20.258], [6.564, 9.838, 25.135], [6.569, 4.592, 25.136], [9.213, 8.703, 15.414], [6.584, 0.477, 21.426], [6.565, 8.365, 23.744], [1.276, 4.413, 21.697], [1.315, 2.003, 24.038], [1.292, 6.994, 21.805], [1.315, 8.694, 25.558], [8.314, 0.636, 25.513], [4.628, 8.128, 20.241], [9.931, 0.452, 21.486], [10.064, 9.84, 25.136], [3.067, 3.115, 23.752], [10.066, 3.115, 23.75], [8.313, 8.695, 25.556], [4.82, 3.445, 25.563], [1.522, 6.999, 18.042], [2.759, 9.251, 20.459], [4.755, 6.966, 21.931], [3.16, 6.716, 19.928], [4.813, 0.636, 25.508], [10.066, 8.365, 23.746], [3.066, 8.366, 23.746], [2.876, 10.16, 17.548], [8.316, 7.253, 24.031], [3.101, 5.372, 21.454], [10.431, 9.334, 20.436], [4.815, 7.254, 24.032], [3.067, 4.589, 25.138], [1.364, 1.517, 21.835], [1.317, 5.884, 25.507], [8.154, 2.901, 18.146], [6.598, 5.705, 21.439], [9.959, 6.918, 19.865], [9.159, 1.024, 15.762], [1.307, 7.888, 20.001], [7.405, 5.487, 17.274], [8.317, 3.446, 25.563], [8.244, 9.74, 21.681], [10.063, 5.836, 23.551], [8.287, 4.507, 21.791], [8.316, 2.003, 24.038], [4.744, 1.778, 21.819], [1.315, 3.443, 25.566], [3.058, 0.587, 23.552], [6.614, 1.922, 20.074], [3.066, 5.838, 23.552], [10.062, 0.587, 23.553], [3.211, 0.562, 21.283], [4.816, 8.694, 25.559], [6.563, 0.588, 23.552], [8.301, 3.123, 20.234], [4.953, 9.766, 21.394], [1.313, 0.635, 25.51], [6.568, 5.837, 23.548], [6.569, 3.116, 23.749], [3.064, 9.841, 25.136], [4.395, 5.871, 15.383], [1.589, 3.072, 16.873], [6.573, 7.328, 20.179], [7.074, 9.925, 19.565], [10.24, 9.776, 17.685], [2.986, 0.917, 18.275], [5.314, 8.729, 18.297], [1.95, 1.16, 19.426], [10.176, 5.901, 16.422], [7.952, 8.373, 18.013], [6.961, 10.296, 17.012], [1.297, 6.21, 16.52], [4.259, 1.207, 19.132], [0.816, 3.336, 18.111], [7.127, 3.852, 17.041], [8.898, 3.505, 15.784], [9.681, 2.392, 15.154], [6.718, 4.474, 19.831], [1.616, 7.561, 15.347], [5.268, 4.856, 14.326], [0.007, 7.103, 13.353], [4.907, 4.476, 21.51], [2.109, 4.453, 16.335], [0.759, 2.387, 15.784], [3.039, 3.728, 19.986], [9.89, 2.341, 13.715], [2.834, 2.177, 17.197], [6.701, 9.32, 18.176], [6.367, 3.712, 15.251], [8.944, 9.855, 16.598]]}, "structure_after_r2SCAN": {"cell_angstrom": [10.5, 10.5, 31.0], "elements": "O O O O O O O O O O Si O O Si O Si O Si Si Si O O Si O Si Si O O O O O O O O O Si Si Si Si O O O O Si Si Si Si O O O O O O Si O Si Si Si O Si Si O O O Si O O O O O O O Hf O O Hf O O O Hf Hf O Hf O Hf Hf Hf Hf O Hf O O Hf O O O Hf Hf Hf O O O O O O O O O O O O Hf Hf O Hf Hf O O O Hf O O Hf O O O O O Hf O O O O O O Hf O O Hf O O O O Hf O P O O O P O O O O O Mo O O Mo O P O O Mo O O O O O O O P O Mo", "tags": "000000101001100110010111001110000001011111110011010100101011101010111111111211222211112211212122112222211112221211221211111121212122122122112222111111111111111111111111111111", "positions_angstrom": [[5.554, 1.892, 6.41], [6.562, 4.452, 5.902], [10.26, 9.547, 7.848], [0.335, 1.472, 8.966], [4.855, 10.169, 7.775], [3.696, 0.195, 5.434], [10.11, 2.781, 11.265], [0.95, 10.071, 5.521], [1.056, 9.347, 13.227], [6.982, 8.707, 7.876], [5.445, 3.518, 6.705], [2.713, 7.345, 13.206], [4.481, 0.972, 11.76], [2.313, 3.588, 6.338], [0.058, 5.784, 8.113], [3.527, 7.255, 9.768], [4.139, 6.548, 11.138], [0.138, 5.9, 6.499], [1.889, 1.726, 8.57], [3.67, 7.861, 12.018], [4.656, 7.613, 8.68], [2.369, 6.479, 8.994], [1.339, 7.922, 13.823], [8.147, 3.76, 9.617], [2.177, 0.62, 5.894], [10.296, 10.442, 9.176], [4.125, 4.142, 14.123], [1.833, 0.768, 12.084], [7.705, 1.772, 11.225], [8.821, 9.131, 5.817], [3.919, 3.954, 6.247], [5.776, 3.847, 8.294], [0.394, 7.495, 6.149], [2.238, 0.575, 7.503], [6.264, 9.827, 5.634], [5.425, 10.111, 11.638], [7.304, 8.705, 6.262], [2.997, 1.617, 11.408], [0.943, 5.862, 9.45], [7.887, 4.085, 12.195], [8.762, 10.428, 9.8], [6.516, 5.557, 10.433], [2.966, 8.528, 10.672], [0.939, 3.709, 11.485], [7.601, 5.665, 6.345], [6.919, 4.729, 9.098], [8.272, 0.28, 11.328], [4.735, 8.942, 12.555], [7.612, 5.646, 7.967], [1.177, 4.393, 10.039], [9.173, 5.46, 5.898], [9.578, 10.624, 12.275], [2.057, 3.175, 7.886], [10.387, 9.056, 6.305], [0.641, 9.761, 10.396], [5.102, 0.3, 6.291], [7.261, 5.543, 11.894], [5.566, 8.991, 8.64], [0.374, 4.862, 12.466], [0.622, 10.247, 11.959], [8.53, 3.117, 11.062], [7.103, 7.134, 5.808], [6.235, 5.934, 13.08], [1.957, 2.213, 5.472], [10.166, 6.274, 12.105], [1.336, 4.87, 5.988], [5.602, 9.586, 10.118], [8.572, 6.495, 11.914], [2.408, 3.096, 11.865], [0.303, 6.748, 10.671], [2.911, 1.586, 9.796], [6.992, 10.104, 12.079], [5.326, 4.143, 20.271], [10.154, 2.668, 20.532], [8.684, 7.948, 22.428], [1.575, 8.166, 24.547], [5.791, 4.322, 18.267], [10.294, 5.204, 20.437], [8.574, 6.801, 26.023], [10.325, 5.502, 25.652], [5.077, 2.917, 24.55], [5.077, 6.798, 26.019], [10.315, 6.528, 21.961], [8.558, 2.709, 22.453], [1.356, 3.928, 20.668], [8.734, 9.197, 20.819], [6.823, 10.75, 25.649], [6.827, 5.505, 25.65], [9.393, 9.358, 15.875], [6.851, 1.425, 21.933], [6.823, 9.278, 24.257], [1.549, 5.321, 22.223], [1.574, 2.916, 24.551], [1.556, 7.919, 22.258], [1.573, 9.606, 26.072], [8.572, 1.548, 26.026], [4.869, 9.058, 20.76], [10.188, 1.383, 22.0], [10.322, 10.752, 25.65], [3.326, 4.027, 24.265], [10.325, 4.028, 24.264], [8.572, 9.607, 26.069], [5.078, 4.358, 26.076], [1.876, 7.891, 18.388], [2.997, 10.149, 21.042], [4.979, 7.889, 22.438], [3.405, 7.655, 20.396], [5.071, 1.548, 26.022], [10.325, 9.277, 24.26], [3.324, 9.279, 24.26], [3.093, 10.964, 18.205], [8.574, 8.166, 24.544], [3.344, 6.319, 21.943], [10.68, 10.259, 20.961], [5.074, 8.166, 24.545], [3.326, 5.502, 25.652], [1.614, 2.448, 22.363], [1.575, 6.797, 26.02], [8.423, 3.826, 18.621], [6.85, 6.616, 21.936], [10.233, 7.846, 20.352], [9.746, 1.608, 16.57], [1.552, 8.832, 20.385], [7.608, 6.207, 17.396], [8.575, 4.359, 26.076], [8.498, 10.673, 22.225], [10.322, 6.749, 24.064], [8.555, 5.442, 22.259], [8.575, 2.915, 24.552], [4.996, 2.687, 22.345], [1.574, 4.355, 26.079], [3.317, 1.5, 24.065], [6.867, 2.885, 20.593], [3.325, 6.751, 24.065], [10.32, 1.499, 24.066], [3.47, 1.458, 21.839], [5.074, 9.606, 26.073], [6.822, 1.5, 24.065], [8.572, 4.074, 20.692], [5.234, 10.697, 21.886], [1.572, 1.547, 26.024], [6.826, 6.75, 24.062], [6.827, 4.028, 24.262], [3.323, 10.753, 25.65], [4.688, 6.404, 15.513], [1.842, 3.852, 17.365], [6.829, 8.277, 20.742], [7.405, 10.888, 20.064], [10.635, 10.016, 18.178], [3.261, 1.77, 18.836], [5.6, 9.689, 18.839], [2.25, 2.069, 19.998], [10.373, 6.538, 17.17], [8.198, 9.207, 18.6], [7.345, 11.114, 17.5], [1.467, 6.942, 16.99], [4.554, 2.102, 19.63], [1.023, 4.051, 18.585], [7.373, 4.553, 17.366], [9.112, 3.997, 16.15], [10.002, 2.887, 15.658], [6.964, 5.432, 20.306], [1.6, 7.914, 15.451], [5.386, 5.161, 14.591], [0.04, 7.075, 13.458], [5.152, 5.406, 21.993], [2.391, 5.247, 16.901], [1.084, 3.244, 16.181], [3.286, 4.68, 20.446], [10.128, 2.569, 14.243], [3.09, 2.964, 17.703], [6.996, 10.242, 18.708], [6.547, 4.171, 15.634], [9.303, 10.39, 17.176]]}, "run_times": ["melt and quench of 2 cells with the learned potential PET-MAD, 64 runs (174 atoms): 2,265 to 5,448 s each on 4 vCPUs (AMD EPYC, Intel Xeon).", "r²SCAN relaxation, 127 runs (174 atoms): 117 to 1,138 s each on 16 vCPUs (AMD EPYC, Intel Xeon).", "HSE06 single point, 4 runs (174 atoms): 547 to 857 s each on 16 vCPUs (AMD EPYC)."]}